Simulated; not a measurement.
{"formula": "Lu4O4Se3", "space_group": "Amm2", "property": "orbital make-up of the electronic states", "method": {"name": "r²SCAN, with Löwdin's projections of the states", "program": "our DFT code", "known_error": "In our tests on 61 crystals, our DFT code and VASP agreed within 0.05 eV on a centre and 1 point on a share nine times in ten, but another choice of orbitals often changes a share by 10 to 60% of itself, and typically moves a centre by 0.1 eV, or by 0.3 for an early metal's d and 0.7 for a metal's p."}, "notes": ["Our DFT code projects the states on free atoms' orbitals, made orthogonal by Löwdin's method, and our own script averages over energy, so counts and shares are approximate.", "A shell's centre is the mean energy of the middle 80% of its filled states, over all its element's atoms, and its marks are the means around their 10% and 90% points. Its count includes its share of the bonds, so a formally empty shell has one too.", "What a shell has below the lowest energy that is counted, as in the 2s bands of N, O and F, is left out, so its count can be short.", "Energies are from the valence-band top, and states are counted down to −12 eV. A shell may have gaps between its marks, so its centre is a mean and needn't be a level. Weight in a distant band can pull a mark far out, and the centre too.", "The shares of the highest filled and the lowest empty state are means over any states that are degenerate with them. Those within 0.3 eV can differ, since a flatter band nearby can outweigh that state.", "The rest of the states lies in shells that aren't named, such as most elements' outer s, or in no orbital, as between the atoms. Most metals' empty p shells aren't projected on, so their neighbours' counts and shares take in part of that weight.", "The d shell of Lu is wide enough to take in part of the neighbours' states, so its weight in the filled states can be too high.", "r²SCAN puts Lu's filled 4f levels too high, so their centre is too shallow.", "These states are calculated without spin–orbit coupling, which would split Lu 4f and Se 4p.", "The remaining notes are on the crystal's structure and ground state.", "The gap in r²SCAN is typically 20 to 30% too narrow, by our tests."], "structure": {"cell": {"a": 8.221, "b": 3.746, "c": 12.145}, "sites": [["Lu", "2a", 0, 0, 0], ["Lu", "2b", 0.5, 0, 0.0145], ["Lu", "4c", 0.2387, 0, 0.6742], ["O", "2a", 0, 0, 0.5879], ["O", "2b", 0.5, 0, 0.6118], ["O", "4c", 0.2454, 0, 0.0788], ["Se", "2a", 0, 0, 0.3121], ["Se", "4c", 0.3513, 0, 0.3478]], "relaxed_in": "r²SCAN", "starting_structure": "a calculated one from the Alexandria database"}, "values": {"filled_shells": {"Lu 5d": {"electrons_per_atom": 1.3, "centre_eV": -4.26, "lower_mark_eV": -5.8, "upper_mark_eV": -2.0}, "Lu 4f": {"electrons_per_atom": 14.0, "centre_eV": -4.21, "lower_mark_eV": -4.6, "upper_mark_eV": -3.8}, "O 2p": {"electrons_per_atom": 4.9, "centre_eV": -4.21, "lower_mark_eV": -5.6, "upper_mark_eV": -2.5}, "Se 4p": {"electrons_per_atom": 4.4, "centre_eV": -2.92, "lower_mark_eV": -5.4, "upper_mark_eV": -1.0}}, "shares_within_0.3_eV_of_the_valence_band_top_percent": {"Se 4p": 87, "Lu 5d": 9, "O 2p": 2, "Lu 4f": 1, "the rest": 1}, "shares_within_0.3_eV_of_the_conduction_band_bottom_percent": {"Se 4p": 73, "Lu 5d": 12, "O 2p": 1, "the rest": 14}, "shares_of_the_highest_filled_state_percent": {"Se 4p": 89, "Lu 5d": 6, "O 2p": 3, "Lu 4f": 1, "the rest": 1}, "shares_of_the_lowest_empty_state_percent": {"Se 4p": 71, "Lu 5d": 11, "O 2p": 1, "the rest": 18}}, "ground_state": {"method": "r²SCAN", "program": "our DFT code", "energy_above_hull_meV_per_atom": 27, "magnetic_order": "none"}, "run_times": {"this_property": ["Our DFT code, r²SCAN single point with density of states (11 atoms, 147 k-points, 1,792-point k-mesh for the density of states): 1.7 min on 16 vCPUs (Intel Xeon)."]}}